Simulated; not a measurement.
{"formula": "Ag2As2O7", "space_group": "Fd-3m", "property": "relaxed structure and formation energy", "method": {"name": "r²SCAN", "program": "dft", "known_error": "On oxides and halides in our tests, it missed measured formation enthalpies by 0.07 eV per atom and volumes by 1% on average. Its competing phases and elements may have used any of our builds. Put on one zero, their energies agreed within 0.13 meV per atom in nine of ten, but about one magnetic run in fifty ended in another state."}, "notes": ["A learned potential took the relaxation's first steps, and DFT finished it. No distortion of lower symmetry was looked for, except any that an order of spins or orbitals brings, so the crystal may be unstable against one.", "The hull is built from a list of measured and predicted phases of these elements, in the same method. Most of those were relaxed by a learned potential and then loosely by DFT, which in a few left the potential's cell as it was.", "In our tests the cohesive energies of 22 transition metals missed by 0.4 eV per atom on average, and a compound carries its elements' errors in proportion.", "A label such as O1 counts that element's sites, in the structure's order.", "The formation energy is relative to fcc Ag, black As (not its usual form) and O₂ molecules.", "Without a U, r²SCAN can turn an insulating oxide or halide with moments into a metal.", "r²SCAN can give a metal moments that are too large, or that the real one lacks, and can choose the wrong order."], "caution": "Some of these results are doubtful; see the notes after them.", "structure": {"origin_choice": 2, "cell": {"a": 9.724}, "sites": [["Ag", "16c", 0, 0, 0], ["As", "16d", 0.5, 0.5, 0.5], ["O", "8a", 0.125, 0.125, 0.125], ["O", "48f", 0.4305, 0.125, 0.125]], "relaxed_in": "r²SCAN", "before_relaxation": {"source": "a calculated one from the Open Quantum Materials Database", "space_group": "Fd-3m", "origin_choice": 2, "cell": {"a": 9.816}, "sites": [["Ag", "16c", 0, 0, 0], ["As", "16d", 0.5, 0.5, 0.5], ["O", "8a", 0.125, 0.125, 0.125], ["O", "48f", 0.4289, 0.125, 0.125]]}}, "values": {"formation_energy_eV_per_atom": -0.816, "energy_above_hull_meV_per_atom": 92, "cohesive_energy_eV_per_atom": 3.67, "band_gap_eV": 0.0, "states_at_fermi_level_per_eV_per_atom": 0.04, "unenhanced_sommerfeld_coefficient_mJ_per_K2_per_mol_of_atoms": 0.1, "density_g_per_cm3": 6.9, "volume_Å3_per_atom": 10.45, "magnetic_order": "antiferromagnetic", "kind_of_order_is_decided_in_this_method": false, "net_moment_μB_per_formula_unit": 0.0, "dimensions_of_bonding": 3, "is_polar": false, "nearest_neighbours_Å": {"As–O": 1.85, "Ag–O": 2.11}, "neighbours": {"Ag": "8 O (2 at 2.11 and 6 at 2.46 Å, the nearest two 180° apart)", "As": "6 O at 1.85 Å [AsO₆ octahedron]", "O1": "4 Ag at 2.11 Å", "O2": "2 As at 1.85 Å (137° apart) and 2 Ag at 2.46 Å"}, "shortest_distances_of_other_pairs_Å": {"Ag–Ag": 3.44}, "lowest_mixture_of_other_formulas": [{"formula": "AgAs2O6", "space_group": "C2/c", "share_of_atoms": 0.545, "formation_energy_eV_per_atom": -1.049, "structure_is_from": "our own calculations"}, {"formula": "Ag2AsO4", "space_group": "Fddd", "share_of_atoms": 0.424, "formation_energy_eV_per_atom": -0.79, "structure_is_by_analogy": true}, {"formula": "O2", "space_group": "C2/m", "share_of_atoms": 0.03, "formation_energy_eV_per_atom": -0.028, "structure_is_from": "the Materials Project"}], "energy_above_that_mixture_meV_per_atom": 92}, "notes_on_the_results": {"notes": ["The states at the Fermi level are averaged over about 0.1 eV. Its bands overlap so little that this average may be what gives it most of them, so they and the Sommerfeld coefficient are only rough.", "Through its 8 O, Ag shares edges with 6 Ag and 6 As. Through its 6 O, As shares edges with 6 Ag, and corners with 6 As (As–O–As 137°).", "Another structure of this formula, one built by analogy with a form of Cu₂As₂O₇, in space group C2/c, lies 44 meV per atom below the crystal. That structure has a formation energy of −0.860 eV per atom and 14.5 Å³ per atom, and is listed with 22 atoms in its primitive cell. On its own mesh of k-points, that structure's gap is 0.8 eV in r²SCAN (a full calculation may find another magnetic order, and a gap that differs by about 1 eV).", "The magnetic order is undecided, since the states that were compared may fill their orbitals differently.", "In its magnetic order, a distortion shifts atoms by up to 0.03 Å, which is averaged out in the structure that is given. Before that averaging, Ag has 8 O (2 at 2.11 and 6 at 2.44 to 2.48 Å).", "It has no gap, as the valence and conduction bands overlap, by at least 0.03 eV."]}, "run_times": {"relaxation_and_ground_state": ["The learned potential PET-MAD, first guess at the structure, which DFT may not use (22 atoms): 19 s on 4 vCPUs (AMD EPYC).", "r²SCAN single point, 15 runs (22 atoms): from 8 s (5×5×5 k-mesh, light settings) to 27 s (4×4×4 k-mesh, spin-polarised, light settings) on 4 vCPUs, summing to 3.9 min.", "r²SCAN single point, 10 runs (spin-polarised): from 8 s (22 atoms, 5×5×5 k-mesh, light settings) to 35 s (44 atoms, 216 k-points) on 16 vCPUs, summing to 3.0 min.", "r²SCAN relaxation, 3 runs (spin-polarised): from 11 s (22 atoms, 6×6×6 k-mesh, 5 steps) to 41 s (22 atoms, 6×6×6 k-mesh, 6 steps) on 16 vCPUs (AMD EPYC), summing to 81 s.", "r²SCAN single point with band energies, 3 runs (44 atoms, 216 k-points, spin-polarised): from 78 s (bands at 78 k-points) to 2.0 min (bands at 11 k-points) on 16 vCPUs, summing to 4.8 min.", "Together these used 2.7 vCPU-hours."]}}